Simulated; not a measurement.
{"formula": "TlSbF6", "space_group": "R-3m", "property": "Bader charges", "method": {"name": "r²SCAN, with Bader's analysis of the density", "program": "our DFT code", "known_error": "In our tests on over 100 crystals, our DFT code's and VASP's mean charges of an element differed by 0.01 e in the median, and by about 0.3 e at most, in perchlorates, where our DFT code's match a calculation with all the electrons."}, "notes": ["A Bader charge is not an oxidation state: in a salt it's usually smaller, and in an alloy it also counts how the atoms share the space.", "Our own script averages the atoms' charges, and gives any maximum of the density on a bond between two like atoms of a non-metal or metalloid to those atoms.", "The values leave out spin–orbit coupling.", "The remaining notes are on the crystal's structure and ground state.", "A real form can lie above another if it is made at high pressure or temperature. DFT can also misrank two forms, as r²SCAN puts rutile above anatase, and hcp Co above bcc.", "Without spin–orbit coupling, the gap in r²SCAN of a halide of Tl or Pb is typically about 10% too narrow."], "caution": "The crystal's structure or ground state is in some doubt; see the notes after the results.", "structure": {"cell": {"a": 7.754, "c": 7.717}, "sites": [["Tl", "3a", 0, 0, 0], ["Sb", "3b", 0, 0, 0.5], ["F", "18h", 0.114, 0.886, 0.6451]], "relaxed_in": "r²SCAN", "starting_structure": "a calculated one from the Materials Project"}, "values": {"mean_charges_e": {"Tl": 0.96, "Sb": 3.39, "F": -0.73}, "mean_basin_volumes_Å3": {"Tl": 28.8, "Sb": 8.2, "F": 16.2}}, "ground_state": {"method": "r²SCAN", "program": "our DFT code", "energy_above_hull_meV_per_atom": 6, "magnetic_order": "none"}, "notes_on_the_results": {"notes": ["The remaining notes are on the crystal's structure and ground state.", "The crystal lies 6 meV per atom above another structure of this formula, one built by analogy with a form of TlAsF₆, in space group R-3."]}, "run_times": {"this_property": ["Our DFT code, r²SCAN single point with Bader charges (8 atoms, 7×7×7 k-mesh): 7 s on 4 vCPUs (AMD EPYC)."]}}